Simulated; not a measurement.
{"formula": "Y4Cu3Al", "space_group": "Pmm2", "property": "relaxed structure and formation energy", "method": {"name": "r²SCAN", "program": "dft", "known_error": "On alloys and other crystals with few anions or none in our tests, it missed measured formation enthalpies by 0.05 eV per atom and volumes by 1.5% on average. Its competing phases and elements may have used any of our builds. Put on one zero, their energies agreed within 0.13 meV per atom in nine of ten, but about one magnetic run in fifty ended in another state."}, "notes": ["A learned potential took the relaxation's first steps, and DFT finished it. No distortion of lower symmetry was looked for, except any that an order of spins or orbitals brings, so the crystal may be unstable against one.", "In our tests the cohesive energies of 22 transition metals missed by 0.4 eV per atom on average, and a compound carries its elements' errors in proportion.", "The states at the Fermi level are averaged over about 0.1 eV.", "A label such as Y1 counts that element's sites, in the structure's order.", "The formation energy is relative to hcp Y (ferromagnetic in r²SCAN, unlike the real metal; the moments lower that metal by about 40 meV per Y atom), fcc Cu and fcc Al.", "Our list of phases has no other structure of this formula, so none was compared."], "values": {"formation_energy_eV_per_atom": -0.263, "energy_above_hull_meV_per_atom": 42, "cohesive_energy_eV_per_atom": 4.23, "band_gap_eV": 0.0, "states_at_fermi_level_per_eV_per_atom": 0.78, "unenhanced_sommerfeld_coefficient_mJ_per_K2_per_mol_of_atoms": 1.85, "density_g_per_cm3": 5.29, "volume_Å3_per_atom": 22.47, "magnetic_order": "ferrimagnetic", "kind_of_order_is_decided_in_this_method": false, "net_moment_μB_per_formula_unit": 0.04, "dimensions_of_bonding": 3, "is_polar": true, "nearest_neighbours_Å": {"Cu–Cu": 2.61, "Cu–Al": 2.64, "Y–Cu": 2.86}, "neighbours": {"Y1": "3 Cu (2 at 3.02 and 1 at 3.04 Å), 4 Al at 3.06 Å and 6 Y (4 at 3.72 and 2 at 3.80 Å)", "Y2": "5 Cu (1 at 2.95 and 4 at 3.07 Å), 2 Al at 3.06 Å and 4 Y at 3.64 Å", "Y3": "7 Cu (2 at 2.88, 4 at 3.01 and 1 at 3.14 Å) and 6 Y at 3.64 Å", "Y4": "6 Cu (2 at 2.86 and 4 at 3.01 Å), 1 Al at 3.22 Å and 8 Y (2 at 3.64, 4 at 3.72 and 2 at 3.80 Å)", "Cu1 and Cu2": "2 Cu at 2.61 Å and 7 Y at 2.86 to 3.04 Å", "Cu3": "2 Al at 2.64 Å (114° apart) and 7 Y (2 at 3.02, 4 at 3.07 and 1 at 3.14 Å)", "Al": "2 Cu at 2.64 Å (114° apart) and 7 Y (6 at 3.06 and 1 at 3.22 Å)"}, "shortest_distances_of_other_pairs_Å": {"Al–Al": 3.8}, "lowest_mixture_of_other_formulas": [{"formula": "YCu", "space_group": "Pnma", "share_of_atoms": 0.667, "formation_energy_eV_per_atom": -0.242, "structure_is_from": "the Materials Project"}, {"formula": "Y3Al2", "space_group": "I4/mcm", "share_of_atoms": 0.208, "formation_energy_eV_per_atom": -0.4, "structure_is_by_analogy": true}, {"formula": "YCuAl", "space_group": "P-62m", "share_of_atoms": 0.125, "formation_energy_eV_per_atom": -0.483, "structure_is_from": "the Materials Project"}], "energy_above_that_mixture_meV_per_atom": 42}, "structure": {"cell": {"a": 3.803, "b": 4.422, "c": 10.692}, "sites": [["Y", "1a", 0, 0, 0], ["Y", "1b", 0, 0.5, 0.3092], ["Y", "1c", 0.5, 0, 0.5137], ["Y", "1d", 0.5, 0.5, 0.7847], ["Cu", "1a", 0, 0, 0.7155], ["Cu", "1b", 0, 0.5, 0.5851], ["Cu", "1c", 0.5, 0, 0.2198], ["Al", "1d", 0.5, 0.5, 0.0855]], "relaxed_in": "r²SCAN", "before_relaxation": {"source": "a calculated one from the Alexandria database", "space_group": "Pmm2", "cell": {"a": 3.712, "b": 4.484, "c": 10.854}, "sites": [["Y", "1a", 0, 0, 0], ["Y", "1b", 0, 0.5, 0.31], ["Y", "1c", 0.5, 0, 0.5152], ["Y", "1d", 0.5, 0.5, 0.7881], ["Cu", "1a", 0, 0, 0.7197], ["Cu", "1b", 0, 0.5, 0.5842], ["Cu", "1c", 0.5, 0, 0.2224], ["Al", "1d", 0.5, 0.5, 0.0847]]}}, "notes_on_the_results": {"notes": ["The hull is built from a list of measured and predicted phases of these elements, in the same method. Most of those were relaxed by a learned potential and then loosely by DFT, which in a few left the potential's cell as it was. Unlike the crystal, the competing phases and elements weren't searched for opposed orders of spins that no one atom holds, which could lower some of them.", "The relaxed crystal is itself among the listed phases, one from Alexandria.", "The magnetic order is undecided, since the lowest states are too close to rank with confidence. Each spin is spread over several atoms or lies between them. The spin density's absolute value adds up to 1.38 μB per formula unit, and the moments within atomic spheres, without their signs, to 0.38. The state that counts as parallel spins has a net moment of 1.01 μB per formula unit, though part of that state's own spin density is opposed, so that its absolute value adds up to 1.33. DFT often gives a metal weak moments that the real one lacks, so this one's may not be real."]}, "run_times": {"relaxation_and_ground_state": ["The learned potential PET-MAD, first guess at the structure, which DFT may not use (8 atoms): 11 s on 4 vCPUs (AMD EPYC).", "r²SCAN single point, 8 runs (8 atoms): from 13 s (168 k-points, light settings) to 56 s (168 k-points, spin-polarised, light settings) on 4 vCPUs (AMD EPYC), summing to 5.1 min.", "r²SCAN single point, 3 runs (spin-polarised): from 41 s (8 atoms, 528 k-points) to 98 s (16 atoms, 96 k-points, light settings) on 16 vCPUs (AMD EPYC), summing to 3.1 min.", "r²SCAN relaxation, 2 runs (8 atoms): 21 s (528 k-points, 5 steps) and 44 s (210 k-points, spin-polarised, 6 steps) on 16 vCPUs (AMD EPYC).", "r²SCAN single point, 35 runs (spin-polarised): from 29 s (8 atoms, 80 k-points, light settings) to 14 min (16 atoms, 264 k-points) on 4 vCPUs (Intel Xeon), summing to 1.8 h.", "r²SCAN single point, 2 runs (16 atoms, 576 k-points, spin-polarised): 4.7 to 24 min each on 16 vCPUs (Intel Xeon).", "r²SCAN single point (16 atoms, 48 k-points, spin-polarised, light settings): 5.1 min on 4 vCPUs (Intel Xeon).", "r²SCAN single point with band energies (16 atoms, 264 k-points, bands at 130 k-points, spin-polarised): 8.2 min on 4 vCPUs (Intel Xeon).", "Together these used 17 vCPU-hours."]}}